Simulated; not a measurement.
{"title": "The residual resistivity of CuAl2 (θ phase) with In on sites of Al, 24.8 for each 100 of all its sites, which is 37% of its Al sites", "composition, at.%": {"Cu": 33.3, "Al": 41.9, "In": 24.8}, "the perfect crystal": "CuAl2 (θ phase), I4/mcm (140)", "series": ["The residual resistivity of CuAl2 (θ phase) with In on sites of Al", "The residual resistivity of CuAl2 (θ phase) with defects, about 25 for each 100 of all the crystal's sites", "The residual resistivity of aluminides with In on sites of Al, about 25 for each 100 of all the crystal's sites"], "method": "The Kubo–Greenwood formula, summed by our own script on the levels and velocities of plane-wave PAW DFT in VASP 6.6.1, in r²SCAN, PBEsol and LDA, all on structures that PBEsol relaxed at 400 eV on 2×2×2 k-points. Each method has one self-consistent run on each cell, on 8 other inequivalent k-points, at 400 eV, with a Gaussian smearing of 0.1 eV and the PBE PAW datasets Al, Cu and In. The runs have no spin, and no moments were tried. A periodic cell conducts perfectly by itself, so each one's conductivity, as a mean over directions, was summed with an added scattering rate η of 0.1 to 0.5 eV (a Lorentzian's half width), and fitted to 1/(ρ + aη) + cη. The result is the cells' mean ρ, and the extrapolation is our own. The atoms are at rest, so it leaves out phonons, as well as grain boundaries, surfaces, spin–orbit coupling and localisation beyond the cell.", "structures found by": "Three supercells of different shapes each had 70 Cu and 140 Al sites. In each, 52 random Al atoms were replaced by In. Each cell was shaken and relaxed on the learned potential PET-MAD, and PBEsol then relaxed its atoms and its cell. The disorder is frozen in, and wasn't annealed. We didn't calculate whether the crystal would hold so much, or would hold it in this form, so a real film may instead have other defects, clusters or a second phase.", "our tests": "We compared about 680 of our results with about 3 defects for each 100 sites, in PBEsol, with the dilute limit by another method and program, which they needn't match exactly. In hosts with ample carriers, about 530 defects with no spin gave a median of 0.99 times that limit, with four fifths between 0.78 and 1.22 times, and all between 0.3 and 2.5. Another 70 weak scatterers, whose limit is under 5 µΩ·cm, gave 0.8 to 2.3 times, and 34 that were run with spin 0.2 to 1.9. In semimetals and other hosts with few carriers, 46 gave 0.1 to 3.3 times. That leaves out the cases that we call unresolved and ten whose guests lay in another place, and no larger amount was compared. The functionals share these errors, so their spread is no bound on them.", "lab check": "This method narrowly passed its lab check on crystals. r²SCAN (or PBEsol, for three with moments) was off by a factor of 1.32 on average, where our limit for passing is 1.35, against the measured residual resistivities of 21 crystals with 2 to 26% of vacancies or solutes. It gave 0.6 to 1.3 times the measured value, but 3.5 times for one nitride whose perfect crystal is unstable. It put in the right order all ten pairs that differ only in amount, and whose measured values differ by over 20%. None had interstitials or exchanged atoms, and none was of NiAl, TiN, Ru, Mo, Rh or Ir.", "doubts": ["The perfect crystal should give zero, but gives 0.77 µΩ·cm in r²SCAN, 0.72 µΩ·cm in PBEsol and 0.66 µΩ·cm in LDA, as the fit can take low transitions between a crystal's own bands for scattering. This value may be too high by about as much."], "the methods' range, as % of their mean": 9, "each element's rough share of the states at the Fermi level within the atoms' spheres, in r²SCAN, %": {"Cu": 38, "Al": 20, "In": 42}, "the first cell": {"vectors, Å": [[-12.495, -6.248, 4.969], [-6.288, 12.533, -5.023], [-3.161, -9.409, -12.561]], "atoms, Å": [["Al", -17.8, -2.04, -10.11], ["Al", -16.67, -7.26, -7.51], ["Al", -14.66, 0.96, -12.48], ["Al", -13.66, -4.15, -10.05], ["Al", -13.66, -1.96, -12.56], ["Al", -14.65, -0.93, -10.1], ["Al", -5.11, -8.31, -9.98], ["Al", -10.4, -0.92, -12.61], ["Al", -11.51, 2.13, -12.5], ["Al", -14.72, -5.26, -7.54], ["Al", -13.62, -10.52, -5.09], ["Al", -13.54, -8.47, -7.47], ["Al", -14.74, -7.23, -5.2], ["Al", -10.49, -5.17, -10.08], ["Al", -8.41, 1.06, -12.53], ["Al", -7.14, -4.08, -10.0], ["Al", -13.5, 2.11, -10.09], ["Al", -7.12, -8.5, -7.47], ["Al", -5.26, -2.12, -10.09], ["Al", -10.43, 5.18, -12.51], ["Al", -5.28, -4.19, -7.51], ["Al", -16.62, 0.95, -10.17], ["Al", -14.5, 1.1, -7.63], ["Al", -13.62, -1.96, -7.61], ["Al", -14.61, -1.0, -5.1], ["Al", -11.58, 4.07, -10.04], ["Al", -10.39, -0.96, -7.51], ["Al", -10.56, 1.11, -10.08], ["Al", -11.57, 2.08, -7.59], ["Al", -2.16, -5.34, -7.54], ["Al", -7.36, 2.12, -10.05], ["Al", -7.42, 4.23, -12.56], ["Al", -11.36, -1.99, -5.06], ["Al", -10.25, -7.17, -2.54], ["Al", -10.38, -5.15, -4.97], ["Al", -11.44, -4.1, -2.57], ["Al", -8.5, 0.98, -7.63], ["Al", -7.35, -4.25, -4.94], ["Al", -7.28, -2.14, -7.59], ["Al", -8.46, -1.02, -5.06], ["Al", -17.83, -2.15, -5.1], ["Al", -16.65, -5.25, -5.15], ["Al", -5.26, 2.07, -7.73], ["Al", -10.48, 5.21, -7.62], ["Al", -4.27, -5.24, -5.0], ["Al", -5.35, -4.16, -2.53], ["Al", -7.45, 8.23, -10.05], ["Al", -16.54, 0.95, -5.08], ["Al", -8.37, -5.22, -2.52], ["Al", -13.66, 1.92, -5.13], ["Al", -13.48, 4.08, -7.58], ["Al", -14.71, 5.29, -5.18], ["Al", -14.58, 1.04, -2.64], ["Al", -13.56, -4.19, -0.04], ["Al", -13.51, -2.14, -2.63], ["Al", -14.52, -1.18, -0.07], ["Al", -10.37, -1.05, -2.65], ["Al", -10.4, 0.91, -5.21], ["Al", -8.49, 7.21, -7.52], ["Al", -8.41, 5.2, -5.0], ["Al", -16.73, 5.24, -2.54], ["Al", -10.3, -5.26, -0.13], ["Al", -8.47, 0.9, -2.59], ["Al", -7.26, -4.14, -0.15], ["Al", -7.32, -2.16, -2.56], ["Al", -8.2, -1.2, -0.08], ["Al", -5.29, 2.14, -2.47], ["Al", -1.97, 1.13, -2.46], ["Al", -7.31, 8.4, -5.0], ["Al", -5.32, -2.21, -0.06], ["Al", -10.39, 5.33, -2.56], ["Al", -14.58, -5.07, -12.61], ["Al", -8.43, 7.32, -2.51], ["Al", -7.31, 4.18, -2.59], ["Al", -17.77, 4.23, 0.02], ["Al", -8.42, -1.03, -15.04], ["Al", -16.66, -0.92, -12.51], ["Al", -10.51, -11.44, -10.05], ["Al", -11.5, -10.45, -7.51], ["Al", -4.23, 1.08, -0.06], ["Al", -17.75, -8.28, -9.99], ["Al", -4.12, -7.26, -12.52], ["Al", -13.61, -2.06, 2.51], ["Al", -5.18, -4.28, -12.51], ["Al", -14.66, -11.53, -7.49], ["Al", -19.83, -4.05, -10.04], ["Al", -19.92, -1.93, -12.53], ["Al", -20.81, -1.07, -10.05], ["Cu", -18.88, -6.22, -8.83], ["Cu", -6.23, 0.04, -11.29], ["Cu", -15.63, -2.98, -11.33], ["Cu", -15.56, -3.06, -8.85], ["Cu", -12.52, -0.04, -13.78], ["Cu", -12.56, 0.08, -11.34], ["Cu", -15.64, -9.35, -6.32], ["Cu", -15.65, -9.44, -3.84], ["Cu", -12.6, -6.17, -8.8], ["Cu", -12.65, -6.31, -6.3], ["Cu", -9.42, -3.12, -11.29], ["Cu", -9.34, -3.1, -8.81], ["Cu", -9.3, -9.53, -6.31], ["Cu", -15.55, 3.05, -8.83], ["Cu", -6.18, -6.34, -8.73], ["Cu", -6.14, -6.33, -6.26], ["Cu", -18.87, -0.01, -8.85], ["Cu", -18.82, -0.03, -6.31], ["Cu", -15.62, -3.11, -6.34], ["Cu", -15.72, -3.11, -3.89], ["Cu", -12.55, 0.06, -8.83], ["Cu", -12.52, -0.03, -6.35], ["Cu", -9.44, 3.06, -11.31], ["Cu", -9.53, 3.04, -8.82], ["Cu", -12.34, -6.22, -3.81], ["Cu", -12.36, -6.12, -1.3], ["Cu", -9.34, -3.04, -6.28], ["Cu", -9.37, -3.13, -3.8], ["Cu", -6.32, 0.06, -8.84], ["Cu", -6.46, -0.04, -6.38], ["Cu", -6.21, -6.29, -3.76], ["Cu", -12.66, 6.27, -6.36], ["Cu", -3.16, -3.35, -6.29], ["Cu", -3.18, -3.34, -3.75], ["Cu", -6.31, 6.29, -8.84], ["Cu", -6.48, 6.32, -6.26], ["Cu", -15.52, 3.15, -6.36], ["Cu", -15.58, 3.1, -3.86], ["Cu", -15.55, -3.11, -1.35], ["Cu", -3.06, 3.07, -3.73], ["Cu", -12.55, -0.1, -3.87], ["Cu", -12.63, -0.08, -1.37], ["Cu", -9.52, 3.08, -6.35], ["Cu", -9.38, 3.19, -3.8], ["Cu", -12.45, -6.18, 1.21], ["Cu", -12.42, -6.22, 3.78], ["Cu", -9.33, -3.16, -1.34], ["Cu", -9.27, -3.11, 1.15], ["Cu", -6.43, -0.06, -3.77], ["Cu", -6.3, -0.04, -1.31], ["Cu", -9.5, 9.33, -6.28], ["Cu", -9.38, 9.36, -3.79], ["Cu", -15.72, 3.23, -1.29], ["Cu", -18.94, -6.2, -11.29], ["Cu", -12.58, 6.3, -3.86], ["Cu", -12.43, 6.31, -1.27], ["Cu", -12.7, -0.05, 1.24], ["Cu", -15.78, -9.43, -8.76], ["Cu", -9.44, 3.22, -1.35], ["Cu", -12.6, -6.13, -11.32], ["Cu", -6.43, 6.35, -3.76], ["Cu", -9.5, -3.02, -13.86], ["Cu", -12.45, -12.5, -8.75], ["Cu", -12.5, -12.5, -6.29], ["Cu", -9.38, -9.53, -11.37], ["Cu", -9.4, -9.54, -8.74], ["Cu", -3.06, 3.04, -1.22], ["Cu", -6.2, -6.32, -11.28], ["Cu", -9.35, 3.23, -16.28], ["Cu", -9.4, 3.18, -13.77], ["In", -16.69, -5.19, -10.08], ["In", -17.88, -3.98, -7.56], ["In", -10.35, 0.99, -15.04], ["In", -11.62, -2.11, -10.07], ["In", -10.39, -7.25, -7.52], ["In", -11.56, -4.03, -7.52], ["In", -7.2, -2.18, -12.54], ["In", -8.51, -0.88, -10.07], ["In", -8.29, -5.19, -7.53], ["In", -8.39, -7.26, -5.02], ["In", -4.06, -5.36, -10.0], ["In", -11.55, -8.51, -5.03], ["In", -16.59, -0.9, -7.6], ["In", -17.73, 2.08, -7.55], ["In", -13.42, -4.01, -5.1], ["In", -8.56, 5.29, -10.05], ["In", -4.22, -1.06, -7.6], ["In", -5.4, -2.26, -5.04], ["In", -14.59, -5.25, -2.62], ["In", -13.53, -8.38, -2.63], ["In", -2.14, -1.06, -4.99], ["In", -17.77, 4.12, -5.11], ["In", -16.6, -0.94, -2.62], ["In", -17.76, 2.11, -2.6], ["In", -11.66, 4.04, -5.11], ["In", -11.49, 2.04, -2.65], ["In", -7.38, 2.07, -5.07], ["In", -7.3, 4.06, -7.57], ["In", -11.54, -2.21, -0.14], ["In", -11.51, -4.03, 2.47], ["In", -5.28, 4.13, -5.02], ["In", -4.11, -0.95, -2.51], ["In", -4.26, 1.03, -5.07], ["In", -7.3, 10.38, -7.45], ["In", -2.19, -0.86, 0.06], ["In", -14.71, 7.28, -2.57], ["In", -13.49, 2.19, -0.05], ["In", -13.54, 4.19, -2.56], ["In", -17.93, -3.94, -12.55], ["In", -10.39, 7.16, -5.09], ["In", -11.62, 8.52, -2.54], ["In", -13.6, -10.43, -10.03], ["In", -10.33, 0.87, -0.08], ["In", -14.68, -7.29, -10.01], ["In", -7.32, 2.12, -0.12], ["In", -11.65, -3.99, -12.63], ["In", -4.08, 5.3, -2.5], ["In", -16.57, 0.97, -0.01], ["In", -11.52, -8.38, -10.05], ["In", -8.41, -5.25, -12.5], ["In", -7.2, -10.36, -10.0], ["In", -8.38, -7.29, -9.99]]}, "run_times": ["relaxations with the learned potential PET-MAD, and not DFT, 4 runs (210 atoms): 24 to 43 s each on 4 vCPUs (AMD EPYC, Intel Xeon).", "PBEsol relaxation, in VASP, 4 runs (210 atoms): 405 to 4,891 s each on 32 vCPUs (AMD EPYC, Intel Xeon).", "r²SCAN single point with optical matrix elements, in VASP, 6 runs (210 atoms): 1,344 to 5,068 s each on 32 vCPUs (AMD EPYC, Intel Xeon).", "PBEsol single point with optical matrix elements, in VASP, 6 runs (210 atoms): 1,352 to 2,960 s each on 32 vCPUs (AMD EPYC, Intel Xeon).", "LDA single point with optical matrix elements, in VASP, 6 runs (210 atoms): 1,351 to 2,716 s each on 32 vCPUs (AMD EPYC)."]}